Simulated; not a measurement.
{"formula": "AgHf4S8", "space_group": "F-43m", "property": "optical response and colour of a metal", "method": {"name": "r²SCAN", "program": "dft", "known_error": "In our tests on 21 metals, its reflectance near 633 nm missed the measured one by 4 percentage points in the median, but by 19 to 28 in copper, TiN and AuAl₂, and in an earlier test by 38 in VN."}, "notes": ["The spectrum is that of independent particles, without local fields or spin–orbit coupling. The free electrons' damping isn't calculated, but taken as 0.1 eV. The transitions between bands are smeared by 0.1 eV, and their lifetimes, which would smooth peaks and dips, are left out.", "A reflectance is a flat surface's at normal incidence, and the colour is that of its mirror reflection in daylight. They and ε are means over polarisations. The film is free-standing and has that mean ε, and the sunlight is AM1.5G. The sphere is far smaller than the wavelength, and a value for a range is a mean over photon energy.", "The lowest plasmon is taken as the first energy at which ε₁ rises through zero with an ε₂ under 2, or under 5 if that zero is sharp. The strongest peak of energy loss can lie far higher."], "structure": {"cell": {"a": 10.535}, "sites": [["Ag", "4a", 0, 0, 0], ["Hf", "16e", 0.3781, 0.3781, 0.3781], ["S", "16e", 0.1346, 0.1346, 0.1346], ["S", "16e", 0.6195, 0.6195, 0.6195]], "relaxed_in": "r²SCAN", "starting_structure": "a calculated one from the Alexandria database"}, "values": {"unscreened_plasma_energy_of_free_electrons_eV": 2.26, "lowest_plasmon_eV": 0.86, "interband_onset_eV": null, "width_of_clear_window_above_plasmon_eV": 0.4, "reflectance_percent": {"450 nm": 39, "550 nm": 26, "633 nm": 23, "650 nm": 23}, "permittivity_at_633_nm": {"ε1": 8.3, "ε2": 0.65}, "interband_ε2": {"0.5 eV": 5.6, "0.75 eV": 1.0, "1 eV": 0.91, "1.25 eV": 0.99, "1.5 eV": 0.76, "2 eV": 0.69, "3 eV": 8.8, "5 eV": 3.7}, "colour_CIELAB": {"L*": 59, "a*": 2, "b*": -14, "C*": 14}, "sunlight_absorbed_by_an_opaque_piece_percent": 74, "daylight_through_a_10_nm_film_percent": 72, "absorption_of_a_small_sphere_in_water_um2_per_um3": {"400 to 700 nm": 5.1, "700 to 1350 nm": 2.4}, "mean_interband_ε2_from_800_to_2500_nm": 1.3}, "ground_state": {"method": "r²SCAN", "program": "dft", "energy_above_hull_meV_per_atom": 47, "magnetic_order": "none"}, "notes_on_the_results": {"notes": ["With the transitions between bands, the lowest plasmon lies at 0.86 eV, where the mean ε₁ rises through zero and ε₂, with the free electrons' part, is 1.5.", "Up to 8 eV, the mean ε₂ of the transitions between bands has local peaks of 1.2 at 1.3 eV, 10 at 2.9 eV and 8.2 at 5.8 eV. It is already over 1 at 0.3 eV, the lowest energy that is looked at, so no onset is given. But it falls under 1 higher up. Counting only energies below 5 eV, it stays there longest from 1.46 eV, and that stretch ends at 2.10 eV. It stays under 1 from the plasmon up to 1.25 eV, which is a clear window of 0.40 eV.", "Between 0.5 and 5 eV, a small sphere of it in water absorbs with its most prominent peak at 0.75 eV, where its cross-section for each volume is 34 μm² per μm³ and ε is −2.9 + 2.2i. The sphere's plasmon needs ε₁ near −3.5 and a small ε₂.", "The remaining notes are on the crystal's structure and ground state.", "The ground state's Fermi level lies about 0.7 eV above a gap of about 1.0 eV, with 1 electron between them for every 13 atoms."]}, "run_times": {"this_property": ["r²SCAN single point with independent-particle optics (13 atoms, 6×6×6 k-mesh, 191 bands, k·p interpolation between the k-points): 77 s on 4 vCPUs (AMD EPYC)."]}}